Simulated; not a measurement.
{"formula": "Fr3Bi2Cl9", "space_group": "P-3m1", "property": "relaxed structure and formation energy", "method": {"name": "r²SCAN+rVV10", "program": "dft", "known_error": "On compounds with a large volume per atom in our tests, it missed measured formation enthalpies by 0.06 eV per atom and volumes by 1.7% on average."}, "notes": ["A learned potential took the relaxation's first steps, and DFT finished it. No distortion of lower symmetry was looked for, except any that an order of spins or orbitals brings, so the crystal may be unstable against one.", "The values with spin–orbit coupling rest on a further run, with no atom moved. All the others leave it out. In our tests on four compounds of Pb, formation energies lay 0.12 eV per atom below measured enthalpies on average without the coupling, and 0.03 below with it.", "The hull is built from a list of measured and predicted phases of these elements, in the same method. Most of those were relaxed by a learned potential and then loosely by DFT, which in a few left the potential's cell as it was.", "A label such as Fr1 counts that element's sites, in the structure's order.", "The formation energy is relative to bcc Fr (a calculated form, as the solid has never been made), rhombohedral Bi and Cl₂ molecules.", "Nearly all the compounds of Fr from which the hull is built are copies of like elements' compounds, so a missing competing phase is likelier than usual.", "Francium has no stable isotope, so this crystal is radioactive.", "Without spin–orbit coupling, the gap in r²SCAN+rVV10 of a compound of Pb, Bi or Po can be far wider than the real one, as it is in PbTe and Bi₂Te₃.", "With spin–orbit coupling a gap in r²SCAN+rVV10 is usually too narrow, so it needn't be nearer the real one than the gap without."], "structure": {"cell": {"a": 7.61, "c": 9.426}, "sites": [["Fr", "1a", 0, 0, 0], ["Fr", "2d", "1/3", "2/3", 0.3376], ["Bi", "2d", "1/3", "2/3", 0.8102], ["Cl", "3e", 0.5, 0, 0], ["Cl", "6i", 0.1677, 0.8323, 0.663]], "relaxed_in": "r²SCAN+rVV10", "before_relaxation": {"source": "a guess, made by putting other elements into another crystal's structure, with its cell estimated from like compounds, by learned potentials and a fit to DFT's volumes", "space_group": "P-3m1", "cell": {"a": 7.801, "c": 9.566}, "sites": [["Fr", "1a", 0, 0, 0], ["Fr", "2d", "1/3", "2/3", 0.3402], ["Bi", "2d", "1/3", "2/3", 0.8122], ["Cl", "3e", 0.5, 0, 0], ["Cl", "6i", 0.1698, 0.8302, 0.6651]]}}, "values": {"formation_energy_eV_per_atom": -1.775, "energy_above_hull_meV_per_atom": 0, "band_gap_eV": 3.41, "gap_is_direct": true, "least_direct_gap_eV": 3.41, "density_g_per_cm3": 4.94, "volume_Å3_per_atom": 33.76, "magnetic_order": "none", "formation_energy_with_spin_orbit_eV_per_atom": -1.714, "band_gap_with_spin_orbit_eV": 2.33, "least_direct_gap_with_spin_orbit_eV": 2.46, "dimensions_of_bonding": 3, "is_polar": false, "nearest_neighbours_Å": {"Bi–Cl": 2.59, "Fr–Cl": 3.77}, "neighbours": {"Fr1": "12 Cl (6 at 3.80 and 6 at 3.87 Å) [FrCl₁₂ cuboctahedron]", "Fr2": "12 Cl (3 at 3.77, 6 at 3.80 and 3 at 3.87 Å) [FrCl₁₂ cuboctahedron]", "Bi": "6 Cl (3 at 2.59 and 3 at 2.83 Å) [BiCl₆ octahedron, angles 84 to 94°]", "Cl1": "2 Bi at 2.83 Å (180° apart) and 4 Fr (2 at 3.80 and 2 at 3.87 Å)", "Cl2": "1 Bi at 2.59 Å and 4 Fr (1 at 3.77, 2 at 3.80 and 1 at 3.87 Å)"}, "lowest_mixture_of_other_formulas": [{"formula": "Fr3BiCl6", "space_group": "C2/c", "share_of_atoms": 0.714, "formation_energy_eV_per_atom": -1.934, "structure_is_by_analogy": true}, {"formula": "BiCl3", "space_group": "Cmc2_1", "share_of_atoms": 0.286, "formation_energy_eV_per_atom": -1.23, "structure_is_from": "our own calculations"}], "energy_above_that_mixture_meV_per_atom": -42}, "notes_on_the_results": {"notes": ["Through its 6 Cl, Bi shares corners with 3 Bi (Bi–Cl–Bi 180°). That count leaves out Fr.", "Another structure of this formula, one built by analogy with a form of Cs₃Bi₂Cl₉, in space group Pnma, lies 3 meV per atom below the crystal, which counts as a tie, and has nearly the same volume.", "The relaxed crystal is itself among the listed phases, one built by analogy.", "No moments survive from a start with parallel spins.", "The band gap is direct, at Γ."]}, "run_times": {"relaxation_and_ground_state": ["The learned potential PET-MAD, first guess at the structure, which DFT may not use (14 atoms): 14 s on 4 vCPUs (AMD EPYC).", "r²SCAN+rVV10 single point, 3 runs (14 atoms): from 31 s (18 k-points) to 1.8 min (18 k-points, spin-polarised) on 4 vCPUs, summing to 3.5 min.", "r²SCAN+rVV10 relaxation (14 atoms, 18 k-points, 6 steps): 3.2 min on 4 vCPUs (Intel Xeon).", "r²SCAN+rVV10 single point with band energies (14 atoms, 18 k-points, bands at 24 k-points): 16 s on 16 vCPUs (AMD EPYC).", "r²SCAN+rVV10 single point with band energies (14 atoms, 18 k-points, bands at 3 k-points): 32 s on 4 vCPUs (AMD EPYC).", "r²SCAN+rVV10+SOC single point with band energies, 2 runs (14 atoms, 18 k-points): 56 s (bands at 9 k-points) and 7.5 min (with a search for the band edges over many further k-points) on 16 vCPUs.", "Together these used 2.8 vCPU-hours."]}}